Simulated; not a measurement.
{"material": "amorphous P₀.₅Si₀.₅O₁.₃₇N₀.₅₉ on GaN", "family": "amorphous insulators on GaN and silicon carbide", "design": {"channel": "GaN", "host": "P", "guest": "Si", "share": 0.5, "nitrogen": 0.3}, "what": "one cell of amorphous P₀.₅Si₀.₅O₁.₃₇N₀.₅₉", "formula": "N24O54P20Si20", "method": "Quenched from the melt with the learned potential PET-MAD, which also gave the vibrations, and relaxed with its cell in r²SCAN (our DFT code). The gap with vibrations is from one snapshot, so its difference from the gap at rest is noisy. A gap is at Γ. It passes over one filled level for every 20 anions, and up to as many empty ones that are spread over fewer than ten atoms. The optical permittivity is from r²SCAN in VASP.", "check_against_measurements": {"summary": "Barriers for holes were compared with 18 photoemission values from three groups, mostly of simple oxides on GaN. A change of insulator within one group's values was 0.63 eV off, against 1.03 eV for predicting no change, but among the metal oxides alone it was hardly better than predicting no change. Barriers for electrons failed the same check (1.6 eV off, no better than no change), and oxynitrides, the interface's own dipole and the other properties are unchecked.", "properties": {"barrier for holes": {"bar": "missed, with an error in a change of 0.63 eV, where 0.5 was allowed and predicting no change gives 1.03", "least_change_taken_as_resolved": "0.65 eV"}}, "failed": {"barrier for electrons": "an error in a change of 1.63 eV, against a bar of 0.50 and 1.60 for predicting no change"}}, "known_limit": "Against 12 measured cases on GaN and SiC, ten of this method's conduction edges were within about 0.8 eV, as often high as low. MgO's was about 3 eV too low, and that of an oxide of Al and Ti 1.5 eV too high. So a change in the barrier for electrons between insulators was no better than predicting none.", "caveats": ["By our own rule, a cell is partly crystallised if its cations' strongest Bragg peak is over half a perfect crystal's. Glassy ones have 0.15 to 0.4 of it, and some lie between.", "The hybrid's gaps of these glasses can miss those of real films by about 2 eV either way. Silica's is 9.9 eV against a measured 8.9 (Afanas'ev and Stesmans, 2000), and MgO's barriers on GaN are 2.3 eV for holes and 0.1 for electrons, against a measured 1.2 and 2.8 (Supardan and colleagues, 2019)."], "quench_ps": 14.1, "partly_crystallised": false, "density_g_cm3": 2.046, "optical_permittivity_zz": 2.337, "gap_ev": {"r2scan": 4.645, "hse06": 5.62, "dielectric_dependent_pbe0": 8.053, "dielectric_dependent_pbe0_with_vibrations": 8.364}, "cations": {"P": {"anions_around": 3.8, "median_bond_angstrom": 1.568}, "Si": {"anions_around": 3.95, "median_bond_angstrom": 1.634}}, "largest_force_left_ev_angstrom": 0.041, "structure_from_learned_potential": {"lattice_angstrom": [[12.455, 0.0, 0.0], [0.0, 12.455, 0.0], [0.0, 0.0, 12.455]], "sites_fractional": [["O", 0.3803, 0.7731, 0.8086], ["O", 0.672, 0.9731, 0.9315], ["O", 0.3976, 0.6483, 0.4698], ["N", 0.0268, 0.6155, 0.6675], ["Si", 0.4686, 0.7136, 0.3849], ["P", 0.8688, 0.9084, 0.2979], ["P", 0.7564, 0.247, 0.4438], ["Si", 0.7991, 0.9361, 0.9305], ["N", 0.5199, 0.4214, 0.8532], ["O", 0.1881, 0.0955, 0.8728], ["O", 0.0474, 0.2315, 0.9489], ["Si", 0.7531, 0.2187, 0.8299], ["O", 0.4319, 0.6999, 0.2619], ["N", 0.8448, 0.1599, 0.4529], ["P", 0.9459, 0.7685, 0.9556], ["Si", 0.0916, 0.1746, 0.8406], ["P", 0.9248, 0.5132, 0.2215], ["O", 0.3503, 0.3791, 0.247], ["O", 0.593, 0.676, 0.4043], ["P", 0.2264, 0.3615, 0.7551], ["O", 0.9296, 0.1811, 0.1002], ["P", 0.0988, 0.4624, 0.1702], ["O", 0.2596, 0.3428, 0.6344], ["P", 0.1441, 0.5653, 0.6675], ["O", 0.4712, 0.0795, 0.9458], ["N", 0.1959, 0.6659, 0.7457], ["P", 0.3614, 0.5729, 0.0366], ["O", 0.56, 0.5605, 0.567], ["O", 0.4055, 0.8168, 0.1012], ["N", 0.7598, 0.343, 0.1622], ["O", 0.0059, 0.1218, 0.7603], ["O", 0.7102, 0.0261, 0.552], ["O", 0.693, 0.8755, 0.7329], ["P", 0.9601, 0.8634, 0.5997], ["O", 0.0225, 0.8479, 0.5016], ["O", 0.0337, 0.5755, 0.1868], ["N", 0.01, 0.7018, 0.8688], ["O", 0.6675, 0.4575, 0.3259], ["O", 0.1892, 0.2546, 0.2586], ["Si", 0.3242, 0.9174, 0.0805], ["Si", 0.6454, 0.4075, 0.8858], ["Si", 0.6616, 0.3495, 0.2487], ["O", 0.5852, 0.1036, 0.093], ["Si", 0.0913, 0.892, 0.0595], ["N", 0.0036, 0.7904, 0.0641], ["O", 0.5955, 0.7704, 0.1629], ["O", 0.3624, 0.141, 0.664], ["O", 0.5652, 0.1208, 0.6806], ["Si", 0.3291, 0.6552, 0.7912], ["N", 0.4711, 0.013, 0.5342], ["Si", 0.4288, 0.5704, 0.5704], ["P", 0.4049, 0.4389, 0.8965], ["Si", 0.6034, 0.0787, 0.9614], ["N", 0.9026, 0.3698, 0.0066], ["N", 0.6528, 0.7377, 0.5888], ["O", 0.4579, 0.8444, 0.4132], ["O", 0.8439, 0.9968, 0.0361], ["O", 0.8022, 0.3651, 0.4554], ["Si", 0.4536, 0.1118, 0.0733], ["P", 0.4291, 0.8979, 0.5219], ["O", 0.5436, 0.351, 0.193], ["Si", 0.6814, 0.1314, 0.6219], ["O", 0.7173, 0.3426, 0.7993], ["Si", 0.2143, 0.9696, 0.8766], ["O", 0.3899, 0.5986, 0.6898], ["N", 0.8294, 0.8035, 0.9318], ["N", 0.8545, 0.1921, 0.9076], ["O", 0.174, 0.4609, 0.271], ["O", 0.4716, 0.6318, 0.0761], ["Si", 0.9252, 0.051, 0.1203], ["O", 0.315, 0.9401, 0.9534], ["N", 0.8559, 0.7872, 0.6169], ["N", 0.2015, 0.5286, 0.5612], ["Si", 0.833, 0.0355, 0.5012], ["P", 0.4535, 0.0683, 0.6559], ["O", 0.3781, 0.0235, 0.1337], ["O", 0.1515, 0.4635, 0.7508], ["P", 0.739, 0.8066, 0.6499], ["O", 0.2072, 0.882, 0.1222], ["O", 0.6825, 0.2515, 0.3405], ["N", 0.3621, 0.5721, 0.9011], ["O", 0.8313, 0.9331, 0.419], ["O", 0.0369, 0.8275, 0.7052], ["P", 0.9277, 0.2469, 0.9914], ["P", 0.6431, 0.6384, 0.5148], ["Si", 0.359, 0.8749, 0.7287], ["P", 0.0567, 0.7089, 0.7528], ["P", 0.7977, 0.414, 0.0664], ["P", 0.4852, 0.7355, 0.15], ["N", 0.7036, 0.4562, 0.9907], ["N", 0.3641, 0.8291, 0.5997], ["N", 0.3953, 0.4419, 0.0365], ["O", 0.4048, 0.2307, 0.0937], ["P", 0.2383, 0.3505, 0.3044], ["O", 0.2703, 0.6182, 0.0941], ["N", 0.2475, 0.3585, 0.4298], ["Si", 0.7757, 0.4812, 0.3949], ["N", 0.8779, 0.5355, 0.3316], ["N", 0.8857, 0.0184, 0.2448], ["O", 0.7417, 0.5701, 0.4899], ["O", 0.1434, 0.4316, 0.0674], ["N", 0.9159, 0.9929, 0.6117], ["P", 0.2669, 0.422, 0.5327], ["O", 0.4498, 0.9703, 0.7389], ["O", 0.3907, 0.4511, 0.5386], ["O", 0.6437, 0.1813, 0.8934], ["O", 0.8662, 0.9793, 0.8268], ["Si", 0.8921, 0.0625, 0.7323], ["O", 0.6718, 0.2356, 0.5398], ["O", 0.9905, 0.4011, 0.2096], ["Si", 0.4242, 0.349, 0.1432], ["O", 0.0458, 0.0065, 0.1005], ["O", 0.2434, 0.9247, 0.7587], ["O", 0.114, 0.908, 0.9291], ["O", 0.1481, 0.2699, 0.7715], ["O", 0.8486, 0.5266, 0.122], ["N", 0.7807, 0.1474, 0.7146], ["N", 0.3172, 0.3683, 0.8384]]}, "structure_after_r2scan": {"lattice_angstrom": [[12.756, 0.454, -0.428], [0.454, 12.592, 0.398], [-0.428, 0.398, 12.075]], "sites_fractional": [["O", 0.356, 0.7736, 0.7932], ["O", 0.691, 0.9736, 0.9547], ["O", 0.3881, 0.653, 0.4566], ["N", 0.0206, 0.6134, 0.6442], ["Si", 0.4518, 0.7253, 0.3751], ["P", 0.9377, 0.9413, 0.3579], ["P", 0.7363, 0.2674, 0.4695], ["Si", 0.8149, 0.9251, 0.9609], ["N", 0.5039, 0.4183, 0.8579], ["O", 0.1869, 0.0976, 0.8789], ["O", 0.0438, 0.2362, 0.9536], ["Si", 0.7369, 0.2229, 0.8493], ["O", 0.4305, 0.7003, 0.2481], ["N", 0.8358, 0.1892, 0.4763], ["P", 0.9627, 0.7633, 0.9451], ["Si", 0.0906, 0.1833, 0.8457], ["P", 0.9149, 0.5047, 0.2363], ["O", 0.3528, 0.3666, 0.2521], ["O", 0.5761, 0.706, 0.4187], ["P", 0.2234, 0.358, 0.7566], ["O", 0.9502, 0.156, 0.1099], ["P", 0.0825, 0.4733, 0.1712], ["O", 0.2658, 0.3422, 0.6397], ["P", 0.1381, 0.5617, 0.6485], ["O", 0.4867, 0.0816, 0.9522], ["N", 0.1857, 0.6619, 0.724], ["P", 0.3532, 0.5703, 0.032], ["O", 0.5544, 0.568, 0.5719], ["O", 0.4389, 0.8154, 0.0764], ["N", 0.7577, 0.3354, 0.1828], ["O", 0.9991, 0.1309, 0.7722], ["O", 0.7183, 0.0356, 0.5543], ["O", 0.7174, 0.8772, 0.7363], ["P", 0.9414, 0.8731, 0.5853], ["O", 0.9816, 0.8565, 0.45], ["O", 0.009, 0.5779, 0.2022], ["N", 0.9983, 0.7136, 0.8356], ["O", 0.6586, 0.4762, 0.3159], ["O", 0.191, 0.2612, 0.2521], ["Si", 0.3469, 0.9131, 0.0641], ["Si", 0.6285, 0.4115, 0.896], ["Si", 0.6552, 0.3625, 0.2532], ["O", 0.5905, 0.0826, 0.1199], ["Si", 0.1228, 0.8755, 0.0314], ["N", 0.0457, 0.7758, 0.0417], ["O", 0.6077, 0.7169, 0.1644], ["O", 0.3699, 0.1353, 0.642], ["O", 0.5666, 0.0929, 0.682], ["Si", 0.3165, 0.6566, 0.7761], ["N", 0.4738, 0.0042, 0.5183], ["Si", 0.424, 0.5717, 0.5645], ["P", 0.3921, 0.4351, 0.8993], ["Si", 0.6148, 0.073, 0.9868], ["N", 0.8882, 0.3522, 0.0238], ["N", 0.6582, 0.7277, 0.6151], ["O", 0.4244, 0.8551, 0.3854], ["O", 0.8609, 0.9744, 0.0763], ["O", 0.7679, 0.3829, 0.4872], ["Si", 0.4624, 0.1036, 0.0824], ["P", 0.4112, 0.9065, 0.4982], ["O", 0.5403, 0.3585, 0.1908], ["Si", 0.6768, 0.1243, 0.6355], ["O", 0.6978, 0.3449, 0.8112], ["Si", 0.2247, 0.9769, 0.8575], ["O", 0.3819, 0.6036, 0.68], ["N", 0.844, 0.7944, 0.9511], ["N", 0.8589, 0.1867, 0.9117], ["O", 0.1787, 0.4651, 0.2594], ["O", 0.4643, 0.6179, 0.0693], ["Si", 0.9655, 0.0246, 0.1242], ["O", 0.333, 0.9478, 0.9334], ["N", 0.8464, 0.7984, 0.5895], ["N", 0.1951, 0.5252, 0.5457], ["Si", 0.8322, 0.0616, 0.5079], ["P", 0.4571, 0.0545, 0.6425], ["O", 0.3882, 0.0132, 0.1293], ["O", 0.1492, 0.4634, 0.7425], ["P", 0.7422, 0.8057, 0.6502], ["O", 0.2379, 0.8706, 0.1031], ["O", 0.6614, 0.2731, 0.3619], ["N", 0.3477, 0.5688, 0.8925], ["O", 0.8332, 0.9939, 0.3862], ["O", 0.041, 0.8195, 0.6561], ["P", 0.9321, 0.2393, 0.0052], ["P", 0.6332, 0.647, 0.5264], ["Si", 0.3478, 0.8804, 0.7081], ["P", 0.0536, 0.7025, 0.7271], ["P", 0.7888, 0.405, 0.0803], ["P", 0.4955, 0.7144, 0.1399], ["N", 0.693, 0.4565, 0.9985], ["N", 0.3431, 0.8442, 0.5748], ["N", 0.3835, 0.4378, 0.039], ["O", 0.4147, 0.2225, 0.1048], ["P", 0.2418, 0.3492, 0.3005], ["O", 0.2676, 0.622, 0.0866], ["N", 0.2545, 0.3535, 0.4305], ["Si", 0.7598, 0.4912, 0.4007], ["N", 0.8701, 0.5214, 0.3479], ["N", 0.9943, 0.9711, 0.2584], ["O", 0.7282, 0.5833, 0.4886], ["O", 0.1041, 0.4621, 0.0564], ["N", 0.9299, 0.9952, 0.5903], ["P", 0.27, 0.4209, 0.5297], ["O", 0.4499, 0.9525, 0.7265], ["O", 0.3887, 0.454, 0.5409], ["O", 0.6517, 0.1844, 0.9329], ["O", 0.8829, 0.9792, 0.8617], ["Si", 0.8847, 0.0989, 0.81], ["O", 0.6574, 0.2399, 0.5614], ["O", 0.9955, 0.4011, 0.2264], ["Si", 0.4224, 0.3415, 0.1479], ["O", 0.0663, 0.9909, 0.0589], ["O", 0.2442, 0.9545, 0.7308], ["O", 0.1426, 0.895, 0.8991], ["O", 0.1429, 0.2741, 0.7693], ["O", 0.8377, 0.5139, 0.1295], ["N", 0.7644, 0.1436, 0.7422], ["N", 0.3092, 0.359, 0.8515]]}, "run_times": ["r²SCAN and HSE06 on the channel's crystal in our DFT code (4 atoms): 11 s on 16 vCPUs (Intel Xeon).", "melt, quench and vibrations of the glass with PET-MAD, 6 runs (118 atoms): 1,378 to 2,872 s each on 4 vCPUs (AMD EPYC, Intel Xeon).", "r²SCAN relaxation of the glass in our DFT code, 5 runs (118 atoms): 249 to 3,296 s each on 16 vCPUs (Intel Xeon).", "levels of the glass in our DFT code, once with HSE06 and twice with dielectric-dependent PBE0, 5 runs (118 atoms): 300 to 547 s each on 16 vCPUs (Intel Xeon).", "r²SCAN relaxation of the glass in our DFT code, with no result: 556 s on 16 vCPUs (Intel Xeon).", "melt and quench of the insulator on the channel with PET-MAD, 10 runs (300 atoms): 819 to 1,888 s each on 16 vCPUs (AMD EPYC, Intel Xeon).", "r²SCAN relaxation of the stack in our DFT code, 10 runs (390 atoms): 415 to 1,320 s each on 16 vCPUs (Intel Xeon)."]}